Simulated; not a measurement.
{"formula": "K3NaCr2O8", "space_group": "P-3m1", "property": "phonon spectrum", "method": {"name": "harmonic phonons by finite displacements in r²SCAN", "program": "Our DFT code for the forces and phonopy 4.13 for the interpolation, with our own scripts for the force constants and sums", "known_error": "In our tests of r²SCAN, 11 of 136 crystals with a measured structure had an imaginary mode, and in 7 crystals whose lowest mode was at 20i to 73i cm⁻¹, VASP's lay within 9 cm⁻¹ of it."}, "notes": ["The force constants are from frozen waves at 4 distinct wavevectors, on a superlattice that is at least 11 Å across.", "The LO–TO splitting is from Born charges and ε∞ found by perturbation theory in our DFT code with r²SCAN.", "The optical frequencies at Γ are without the shift of the longitudinal modes.", "The zone's boundary is listed only where a wave doubles the cell.", "The dispersion's lines are in the reciprocal axes of the conventional cell, and run from Γ up to the wave that doubles the primitive cell. A point with * is interpolated, which is least sure for the lowest branches, and can make a real mode imaginary. At ζ = 0 the longitudinal modes have their shift for that direction.", "A negative frequency is an imaginary one.", "The remaining notes are on the crystal's structure and ground state.", "In a chromate or an alkali metal's vanadate, the gap in r²SCAN can be too wide, as four were by 15 to 23% in our tests."], "caution": "Some of these results are doubtful; see the notes after them.", "values": {"has_imaginary_modes": true, "most_imaginary_frequency_cm-1": -35, "most_imaginary_at": "A", "highest_frequency_cm-1": 1030, "optical_frequencies_at_gamma_cm-1": [35, 35, 56, 56, 84, 100, 100, 102, 106, 106, 118, 121, 121, 129, 129, 131, 167, 172, 212, 212, 232, 354, 354, 358, 358, 400, 400, 405, 405, 417, 417, 902, 902, 914, 914, 915, 922, 976, 988], "highest_longitudinal_frequency_at_gamma_cm-1": 1030, "frequencies_at_zone_boundary_cm-1": {"A": [-35, -35, 46, 46, 68, 68, 85, 96, 96, 101, 103, 103, 105, 106, 124, 124, 127, 127, 143, 163, 185, 214, 214, 252, 353, 353, 356, 356, 397, 397, 409, 409, 414, 419, 900, 900, 915, 915, 921, 921, 990, 1030], "L": [21, 67, 68, 69, 79, 84, 101, 105, 106, 107, 110, 114, 119, 119, 128, 130, 131, 140, 143, 167, 167, 214, 216, 225, 351, 353, 358, 367, 392, 399, 402, 403, 408, 411, 902, 914, 914, 915, 936, 953, 983, 991], "M": [40, 43, 54, 75, 75, 78, 82, 96, 97, 110, 113, 116, 120, 121, 125, 134, 134, 137, 140, 165, 174, 215, 215, 234, 347, 355, 357, 364, 389, 402, 404, 405, 414, 417, 902, 913, 915, 915, 931, 969, 976, 979]}, "dispersion_cm-1": {"(ζ, 0, 0)": {"ζ = 0": [0, 0, 0, 35, 43, 56, 56, 84, 100, 100, 102, 106, 108, 118, 121, 129, 129, 131, 154, 167, 172, 212, 232, 242, 354, 355, 358, 358, 400, 402, 405, 405, 417, 417, 902, 902, 914, 915, 922, 975, 976, 988], "ζ = 1/4*": [32, 37, 42, 63, 64, 66, 82, 85, 98, 100, 111, 113, 114, 118, 125, 126, 128, 129, 147, 169, 170, 214, 226, 238, 350, 355, 358, 361, 394, 403, 403, 406, 415, 416, 902, 906, 914, 919, 923, 973, 977, 982], "ζ = 1/2": [40, 43, 54, 75, 75, 78, 82, 96, 97, 110, 113, 116, 120, 121, 125, 134, 134, 137, 140, 165, 174, 215, 215, 234, 347, 355, 357, 364, 389, 402, 404, 405, 414, 417, 902, 913, 915, 915, 931, 969, 976, 979]}, "(ζ, ζ, 0)": {"ζ = 0": [0, 0, 0, 35, 43, 56, 56, 84, 100, 100, 102, 106, 108, 118, 121, 129, 129, 131, 154, 167, 172, 212, 232, 242, 354, 355, 358, 358, 400, 402, 405, 405, 417, 417, 902, 902, 914, 915, 922, 975, 976, 988], "ζ = 1/3*": [28, 50, 50, 81, 81, 92, 92, 92, 108, 111, 114, 114, 115, 122, 122, 130, 133, 140, 140, 168, 168, 220, 221, 221, 348, 356, 356, 364, 390, 401, 401, 408, 414, 414, 911, 911, 915, 915, 930, 971, 971, 977], "ζ = 1/2": [40, 43, 54, 75, 75, 78, 82, 96, 97, 110, 113, 116, 120, 121, 125, 134, 134, 137, 140, 165, 174, 215, 215, 234, 347, 355, 357, 364, 389, 402, 404, 405, 414, 417, 902, 913, 915, 915, 931, 969, 976, 979]}, "(0, 0, ζ)": {"ζ = 0": [0, 0, 0, 35, 35, 56, 56, 84, 100, 100, 102, 106, 106, 118, 121, 121, 129, 129, 134, 172, 185, 212, 212, 266, 354, 354, 358, 358, 400, 400, 405, 405, 417, 422, 902, 902, 914, 914, 920, 922, 988, 1030], "ζ = 1/4*": [-20, -20, 29, 29, 59, 70, 70, 85, 94, 94, 101, 106, 106, 122, 122, 124, 129, 129, 138, 162, 187, 213, 213, 259, 354, 354, 357, 357, 398, 398, 407, 407, 416, 420, 901, 901, 914, 914, 920, 921, 989, 1030], "ζ = 1/2": [-35, -35, 46, 46, 68, 68, 85, 96, 96, 101, 103, 103, 105, 106, 124, 124, 127, 127, 143, 163, 185, 214, 214, 252, 353, 353, 356, 356, 397, 397, 409, 409, 414, 419, 900, 900, 915, 915, 921, 921, 990, 1030]}}, "density_of_states": {"bin_width_cm-1": 100, "percent_of_modes": [20, 30, 7, 12, 11, 0, 0, 0, 0, 18, 1], "percent_imaginary": 0.3}, "mean_frequency_cm-1": null, "zero_point_energy_meV_per_atom": null, "vibrational_entropy_J_per_K_mol_atoms": null, "isochoric_heat_capacity_J_per_K_mol_atoms": null}, "measured": ["Measured: highest zone-centre phonon 943.5 cm⁻¹ (powder, 297 K, infrared absorption)."], "structure": {"cell": {"a": 5.814, "c": 7.478}, "sites": [["K", "1a", 0, 0, 0], ["K", "2d", "1/3", "2/3", 0.3386], ["Na", "1b", 0, 0, 0.5], ["Cr", "2d", "1/3", "2/3", 0.7762], ["O", "2d", "1/3", "2/3", 0.9928], ["O", "6i", 0.1802, 0.8198, 0.6983]], "relaxed_in": "r²SCAN", "starting_structure": "a measured one from the Crystallography Open Database"}, "ground_state": {"method": "r²SCAN", "program": "our DFT code", "energy_above_hull_meV_per_atom": 0, "magnetic_order": "none"}, "notes_on_the_results": {"notes": ["There are imaginary modes at 1 of the 4 wavevectors that were calculated. The lowest calculated mode is 35i cm⁻¹ at A. It has 59% of its kinetic energy on O and 37% on K. K moves furthest. So the crystal would distort at 0 K, unless zero-point motion prevents it. Heat can make such a structure stable, which harmonic phonons can't show.", "The sums over the modes don't count as values, since they need every mode to be real. With every imaginary mode, which is 0.3% of all, taken as a real one of the same size, the sums over the zone give a mean frequency of 339 cm⁻¹, a zero-point energy of 63.0 meV per atom, and at 298 K an entropy of 27.3 and a heat capacity of 19.4 J/(K·mol of atoms). The lowest gap in the spectrum runs from 154 to 161 cm⁻¹."]}, "run_times": {"this_property": ["Our DFT code, r²SCAN single point (14 atoms, 144 k-points): 13 s on 4 vCPUs (AMD EPYC).", "Our DFT code, r²SCAN single point, 48 runs: from 10 s (14 atoms, 144 k-points) to 36 s (28 atoms, 72 k-points) on 16 vCPUs (AMD EPYC), summing to 16 min.", "Our DFT code, r²SCAN DFPT permittivity and Born charges with their ground state (14 atoms, 48 k-points, further k-points of its own for the field's response): 10 s on 16 vCPUs (AMD EPYC).", "phonopy, phonon spectrum and thermal properties from given force constants (14 atoms): 4 s on 4 vCPUs (AMD EPYC).", "phonopy, phonon density of states from given force constants (14 atoms): 3 s on 4 vCPUs (AMD EPYC).", "phonopy, phonon dispersion from given force constants (14 atoms): 2 s on 4 vCPUs (AMD EPYC).", "Together these used 4.4 vCPU-hours."]}}